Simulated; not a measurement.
{"formula": "La2Sn2O7", "space_group": "Fd-3m", "property": "Seebeck coefficient against doping and temperature", "of": {"carriers": "holes"}, "method": {"name": "Boltzmann equation at a constant relaxation time, on r²SCAN's bands with spin–orbit coupling", "program": "The DFT code and BoltzTraP2 26.3.1", "known_error": "In our only tests with gaps over 1 eV in r²SCAN, on three oxides and TiCoSb, whose gaps reach 2.2 eV, it fell short of all 14 measured coefficients, typically by a third."}, "notes": ["BoltzTraP2 interpolated the bands from 38 k-points that symmetry leaves distinct, and misses further points near the edges by about 4 meV.", "Each mass is that of one parabolic band with as many holes and the same conductivity or Seebeck coefficient.", "While one sign of carrier conducts, the coefficient depends on how the relaxation time changes with energy, and not on its length. The second set of values has scattering in proportion to the density of states, which in doped crystals missed measurements by more, nearly always falling short, and sometimes had the wrong sign.", "Doping only moves the Fermi level in the static crystal's bands, which is crude at 10²¹ per cm³. Phonon drag and polarons are left out, and whether the crystal can be so doped or so heated isn't calculated.", "The remaining notes are on the crystal's structure and ground state.", "The gap in r²SCAN is typically 20 to 30% too narrow, by our tests."], "caution": "Some of these results are doubtful; see the notes after them.", "structure": {"origin_choice": 2, "cell": {"a": 10.728}, "sites": [["La", "16c", 0, 0, 0], ["Sn", "16d", 0.5, 0.5, 0.5], ["O", "8a", 0.125, 0.125, 0.125], ["O", "48f", 0.4201, 0.125, 0.125]], "relaxed_in": "r²SCAN", "starting_structure": "a calculated one from the Materials Project"}, "values": {"net_doping_per_cm3": [1e+18, 1e+19, 1e+20, 1e+21], "seebeck_coefficient_microvolt_per_K": {"300 K": [684, 486, 291, 117], "600 K": [765, 567, 369, 177], "900 K": [808, 610, 412, 217]}, "seebeck_coefficient_with_scattering_by_density_of_states_microvolt_per_K": {"300 K": [602, 406, 223, 73], "600 K": [704, 506, 310, 124], "900 K": [755, 557, 359, 166]}, "conductivity_over_relaxation_time_1e18_per_ohm_m_s": {"300 K": [0.013, 0.13, 1.3, 13], "600 K": [0.012, 0.12, 1.1, 11], "900 K": [0.0089, 0.089, 0.89, 8.2]}, "fermi_level_below_the_valence_band_top_eV": {"300 K": [-0.13, -0.07, -0.01, 0.09], "600 K": [-0.33, -0.21, -0.09, 0.05], "900 K": [-0.56, -0.38, -0.2, -0.01]}, "conductivity_mass_in_electron_masses": {"300 K": [2.1, 2.1, 2.1, 2.1], "600 K": [2.4, 2.4, 2.5, 2.6], "900 K": [3.2, 3.2, 3.2, 3.4]}, "seebeck_mass_in_electron_masses": {"300 K": [4.4, 4.4, 4.4, 4.4], "600 K": [4.1, 4.1, 4.1, 3.9], "900 K": [3.8, 3.8, 3.8, 3.7]}, "highest_power_factor_over_relaxation_time_1e10_W_per_m_K2_s": {"300 K": 18, "600 K": 33, "900 K": 38}, "doping_at_that_power_factor_per_cm3": {"300 K": 7e+20, "600 K": 1e+21, "900 K": 1e+21}, "seebeck_coefficient_at_that_power_factor_microvolt_per_K": {"300 K": 140, "600 K": 177, "900 K": 217}, "gap_of_these_bands_eV": 3.51}, "ground_state": {"method": "r²SCAN", "program": "dft", "energy_above_hull_meV_per_atom": 0, "magnetic_order": "none"}, "notes_on_the_results": {"notes": ["The bands have a gap of 3.51 eV, against a gap of 3.52 eV without spin–orbit coupling. r²SCAN puts empty f bands too low and filled ones too high, so these results would be unreliable if the narrow f bands of La lay near a band edge, which this calculation doesn't tell.", "Within 0.3 eV of their top, the valence bands have maxima at Γ (one valley), at Γ (one valley, shared by 2 bands, 0.02 eV lower), at W (6 valleys, 0.24 eV lower) and at L (4 valleys, 0.28 eV lower). Valleys with a barrier of under 15 meV between them count as one.", "The highest power factor is sought among the dopings of 10¹⁷ to 10²¹ per cm³ that give the coefficient the carriers' own sign, and leave the Fermi level within 0.5 eV of the gap. At 600 and 900 K it is still rising at one of those limits."]}, "run_times": {"this_property": ["r²SCAN+SOC single point with band energies, 3 runs (22 atoms, 3×3×3 k-mesh): from 55 s (bands at 18 k-points) to 1.7 min (bands at 34 k-points) on 16 vCPUs (AMD EPYC), summing to 3.7 min.", "BoltzTraP2, band interpolation and Boltzmann transport (22 atoms, 18 bands, 38 irreducible k-points): 7 s on 4 vCPUs (AMD EPYC).", "BoltzTraP2, band interpolation and search for valleys (22 atoms, 18 bands, 38 irreducible k-points): 3 s on 4 vCPUs (AMD EPYC).", "Together these used 60 vCPU-minutes."]}}